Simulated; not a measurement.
{"formula": "Ce3ThPu2P6", "space_group": "C2/m", "property": "relaxed structure and formation energy", "method": {"name": "r²SCAN", "program": "dft", "known_error": "On compounds of Pa to Cm in our tests, with or without rVV10, it missed over 50 measured formation enthalpies by 0.07 to 0.08 eV per atom and 147 volumes by 2.2% on average."}, "notes": ["A learned potential took the relaxation's first steps, and DFT finished it. No distortion of lower symmetry was looked for, except any that an order of spins or orbitals brings, so the crystal may be unstable against one.", "The values with spin–orbit coupling rest on a further run, with no atom moved and the spins started along c. All the others leave it out. With Pa to Cm we haven't tested the coupling's effect on the formation energy against measurement, and it can differ much between functionals and between programs.", "The hull is built from a list of measured and predicted phases of these elements, in the same method. Most of those were relaxed by a learned potential and then loosely by DFT, which in a few left the potential's cell as it was.", "In our tests the cohesive energies of Th to Cm missed by up to 1 eV per atom.", "The density takes Pu's mass number as 244.", "The states at the Fermi level are averaged over about 0.1 eV.", "A label such as Ce1 counts that element's sites, in the structure's order.", "Our list of phases has no other structure of this formula, so none was compared.", "r²SCAN leaves the 4f electron of trivalent Ce at the Fermi level, which can make an insulator a metal. A partly filled 4f shell has several states in r²SCAN, and a calculation can end in one that is up to 0.1 eV per atom above the lowest.", "A partly filled 5f shell has several states in r²SCAN, and a calculation can end in one that is up to 0.1 eV per atom above the lowest, with another gap and another ranking of the magnetic orders. In our tests, r²SCAN's volumes for metals with moments on plutonium ran from 6% too small to 10% too large.", "The moments on plutonium are the spins alone, without the orbital moment, which opposes the spin and is usually as large or larger. The real moments on plutonium, and their order, may be quite different, and in many such metals they vanish. With five 5f electrons plutonium's real moment is about 1 μB at most, and with six it is zero, so a larger spin here doesn't mean a larger real moment.", "Thorium and plutonium have no stable isotopes, so this crystal is radioactive.", "DFT can miss strong correlation in the 5f bands of plutonium, so the real states at the Fermi level may be quite different.", "r²SCAN can give a metal moments that are too large, or that the real one lacks, and can choose the wrong order.", "The moment on Ce is the spin alone, without the orbital moment, which opposes the spin and is usually larger."], "caution": "Some of these results are doubtful; see the notes after them.", "values": {"formation_energy_eV_per_atom": -1.69, "energy_above_hull_meV_per_atom": 9, "cohesive_energy_eV_per_atom": 5.41, "band_gap_eV": 0.0, "states_at_fermi_level_per_eV_per_atom": 0.65, "unenhanced_sommerfeld_coefficient_mJ_per_K2_per_mol_of_atoms": 1.54, "density_g_per_cm3": 7.24, "volume_Å3_per_atom": 25.36, "magnetic_order": "antiferromagnetic", "kind_of_order_is_decided_in_this_method": true, "net_moment_μB_per_formula_unit": 0.0, "formation_energy_with_spin_orbit_eV_per_atom": -1.685, "band_gap_with_spin_orbit_eV": 0.0, "states_at_fermi_level_with_spin_orbit_per_eV_per_atom": 1.0, "dimensions_of_bonding": 3, "is_polar": false, "nearest_neighbours_Å": {"Pu–P": 2.91, "Th–P": 2.92, "Ce–P": 2.95}, "neighbours": {"Ce1": "6 P at 2.96 Å [CeP₆ octahedron]", "Ce2": "6 P (2 at 2.95, 2 at 2.96 and 2 at 2.97 Å) [CeP₆ octahedron]", "Th": "6 P at 2.92 Å [ThP₆ octahedron]", "Pu": "6 P (2 at 2.91 and 4 at 2.92 Å) [PuP₆ octahedron]", "P1": "2 Pu at 2.91 Å, 1 Th at 2.92 Å and 3 Ce (1 at 2.96 and 2 at 2.97 Å)", "P2": "2 Pu at 2.92 Å, 1 Th at 2.92 Å and 3 Ce (1 at 2.95 and 2 at 2.96 Å)"}, "lowest_mixture_of_other_formulas": [{"formula": "CeP", "space_group": "Fm-3m", "share_of_atoms": 0.5, "formation_energy_eV_per_atom": -1.767, "structure_is_from": "the Materials Project"}, {"formula": "Th3Pu5P8", "space_group": "R-3m", "share_of_atoms": 0.4, "formation_energy_eV_per_atom": -1.646, "structure_is_by_analogy": true}, {"formula": "ThPu5P6", "space_group": "C2/m", "share_of_atoms": 0.1, "formation_energy_eV_per_atom": -1.574, "structure_is_from": "Alexandria"}], "energy_above_that_mixture_meV_per_atom": 9}, "structure": {"cell": {"a": 7.189, "b": 12.459, "c": 7.204, "beta": 109.41}, "sites": [["Ce", "2a", 0, 0, 0], ["Ce", "4g", 0, 0.3328, 0], ["Th", "2d", 0, 0.5, 0.5], ["Pu", "4h", 0, 0.1666, 0.5], ["P", "4i", 0.2475, 0, 0.7443], ["P", "8j", 0.2518, 0.1669, 0.2554]], "relaxed_in": "r²SCAN", "before_relaxation": {"source": "a calculated one from the Alexandria database", "left_out_as_compressed": true, "compared_with": "the relaxed cell, which is over 3% larger"}}, "notes_on_the_results": {"notes": ["Through its 6 P, each Ce shares edges with 6 Ce, 2 Th and 4 Pu, and corners with 2 Th and 4 Pu. Through its 6 P, Th shares edges with 6 Ce and 6 Pu, and corners with 6 Ce. Through its 6 P, Pu shares edges with 6 Ce, 3 Th and 3 Pu, and corners with 6 Ce.", "The formation energy is relative to fcc Ce, fcc Th, distorted δ-Pu (not its usual form, antiferromagnetic in r²SCAN, unlike the real metal) and black P (measured enthalpies usually start from red P or else from white P, which lies higher).", "In its magnetic order, a distortion shifts atoms by up to 0.01 Å, which is averaged out in the structure that is given.", "Spin–orbit coupling's change in the states at the Fermi level is so large that it may come from a sharp peak in the density of states, and is then unreliable."]}, "run_times": {"relaxation_and_ground_state": ["The learned potential PET-OMat, first guess at the structure, which DFT may not use (12 atoms): 9 s on 4 vCPUs (AMD EPYC).", "r²SCAN single point (12 atoms, 36 k-points, spin-polarised): 11 min on 4 vCPUs (Intel Xeon).", "r²SCAN single point, 37 runs (spin-polarised): from 80 s (12 atoms, 160 k-points, light settings) to 1.9 h (24 atoms, 90 k-points, light settings) on 16 vCPUs (Intel Xeon), summing to 20 h.", "r²SCAN relaxation, with its SCF unconverged, 4 runs (spin-polarised): from 4.9 min (12 atoms, 135 k-points) to 8.6 min (24 atoms, 75 k-points) on 16 vCPUs, summing to 27 min.", "r²SCAN relaxation, 3 runs (12 atoms, spin-polarised, 6 steps): from 12 min (288 k-points) to 20 min (135 k-points) on 16 vCPUs (Intel Xeon), summing to 50 min.", "r²SCAN relaxation, 2 runs (24 atoms, spin-polarised, 5 steps): 35 min (75 k-points) and 75 min (144 k-points) on 32 vCPUs (Intel Xeon).", "r²SCAN single point, with its SCF unconverged, 8 runs (spin-polarised, light settings): from 4.1 min (12 atoms, 160 k-points) to 41 min (24 atoms, 96 k-points) on 16 vCPUs (Intel Xeon), summing to 2.2 h.", "r²SCAN single point, stopped by an error, 2 runs (24 atoms, 96 k-points, spin-polarised, light settings): 45 to 47 min each on 16 vCPUs (Intel Xeon).", "r²SCAN single point with band energies, with its SCF unconverged, 2 runs (24 atoms, 144 k-points, bands at 151 k-points, spin-polarised): 15 to 44 min each on 16 vCPUs (Intel Xeon).", "r²SCAN single point with band energies, 2 runs (24 atoms, 144 k-points, bands at 151 k-points, spin-polarised): 53 to 68 min each on 16 vCPUs (Intel Xeon).", "r²SCAN single point with band energies (24 atoms, 144 k-points, bands at 151 k-points, spin-polarised): 37 min on 32 vCPUs (Intel Xeon).", "r²SCAN single point with density of states, with its SCF unconverged (24 atoms, 32 k-points, 256-point k-mesh for the density of states, spin-polarised): 29 min on 16 vCPUs (Intel Xeon).", "r²SCAN single point with density of states (24 atoms, 32 k-points, 256-point k-mesh for the density of states, spin-polarised): 14 min on 32 vCPUs (Intel Xeon).", "r²SCAN+SOC single point with density of states (24 atoms, 32 k-points, 256-point k-mesh for the density of states): 2.9 h on 16 vCPUs (Intel Xeon).", "Together these used 596 vCPU-hours."]}}